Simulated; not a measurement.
{"material": "amorphous Sn₄₀Ga₂₇In₂₄Zn₉ oxide", "family": "amorphous oxide semiconductors", "design": {"base": "Sn", "second": "Ga", "second_percent": 27, "third": "In", "third_percent": 24, "fourth": "Zn", "fourth_percent": 9}, "nominal_atomic_percent": {"Ga": 10.17, "In": 9.04, "O": 62.34, "Sn": 15.07, "Zn": 3.39}, "method": "One cell of this glass, which learned potentials quenched from the melt and DFT then relaxed. One cell's values scatter about the glass's. Springs kept the hot anions from pairing. So fast a quench leaves more disorder than a real glass has, and the composition may really crystallise or unmix. VASP then calculated the cells in r²SCAN+rVV10 at one k-point, without spin. A cell counts as relaxed if no force is over 0.15 eV/Å. A learned potential proposes how the ions follow a strain or a field, and directions in which it slides are pinned. That can leave one cell's modulus a fifth too high. The moduli are Voigt's averages, an upper bound. Neighbours are counted within 1.32 times the cation's usual distance to its three nearest anions, and their means are over the cations. The mean bond length averages each kind of bond's median. The formation energy is from the elements' crystals and molecules, whose runs had their own cutoff and k-meshes, with no correction. The electrons' responses are plain r²SCAN's. The spectrum is of independent electrons on a finer mesh, with the empty bands raised by HSE06's shift. Tauc's line is fitted where α is 30,000 to 200,000 per cm, and no gap is given where it ends well below the cells' lowest transitions. The index is at 633 nm, from ε∞ in a finite field, with that spectrum's dispersion.", "check_against_measurements": {"summary": "Against measurements on dense films and bulk glasses of oxides and oxynitrides, this method's mean error, and its root-mean-square error in a change, were: density 1% low and 5% (45 cases); Young's modulus 18% low and 21% (29 cases); index 1% high and 3% (34 cases); dielectric constant κ 3% low and 37% (76 cases); Tauc gap 13% low and 23% (31 cases, and 1 with no value). Over amorphous materials of all sorts, they were 1% high and 2% for 50 bond lengths, and 1% high and 13% for 53 coordination numbers. No formation energy or thermal conductivity was compared.", "properties": {"density": {"bar": "met", "least_change_taken_as_resolved": "12%"}, "Young's modulus": {"bar": "missed, with an error in a change of 21% (23% among films), against a bar of 11% and 64% for predicting no change", "least_change_taken_as_resolved": "26%"}, "refractive index": {"bar": "missed, with an error in a change of 4.1% among films, against a bar of 3.5% and 19% for predicting no change", "least_change_taken_as_resolved": "7%"}, "dielectric constant κ": {"bar": "missed, with an error in a change of 37% (45% among films), against a bar of 15% and 90% for predicting no change", "least_change_taken_as_resolved": "57%"}, "mean bond length": {"bar": "missed, with an error in a change of 2.7% among films, against a bar of 2% and 22% for predicting no change", "least_change_taken_as_resolved": "4%"}, "mean coordination number": {"bar": "missed, with an error in a change of 13% (15% among films), against a bar of 10% and 69% for predicting no change", "least_change_taken_as_resolved": "17%"}}}, "atoms_in_the_cell": {"Ga": 11, "In": 9, "O": 63, "Sn": 15, "Zn": 3}, "density_g_per_cm3": 6.349, "youngs_modulus_gpa": 137.281, "mean_coordination": 5.395, "mean_bond_length_angstrom": 2.04, "formation_energy_ev_per_atom": -1.829, "bulk_modulus_gpa": 125.107, "shear_modulus_gpa": 52.114, "failures": [], "structure_from_the_learned_potential": {"cubic_cell_side_angstrom": 10.792, "positions_angstrom": {"Ga": [[6.779, 4.217, 8.232], [1.984, 2.013, 3.965], [9.207, 5.759, 6.957], [6.544, 1.018, 1.871], [9.359, 2.472, 7.729], [4.989, 3.247, 10.224], [7.495, 9.533, 3.96], [0.705, 5.625, 9.248], [1.178, 10.047, 4.009], [3.075, 5.957, 7.623], [7.809, 1.741, 10.156]], "In": [[7.551, 8.483, 0.954], [8.921, 9.941, 6.592], [3.586, 6.267, 4.705], [6.109, 7.626, 7.089], [7.204, 4.455, 1.388], [1.144, 0.963, 6.59], [5.755, 10.287, 9.641], [2.828, 8.78, 9.468], [0.976, 8.327, 6.95]], "O": [[3.735, 10.469, 10.161], [6.038, 1.635, 9.724], [7.986, 0.166, 2.921], [8.175, 3.188, 8.9], [3.864, 4.925, 6.274], [5.988, 1.845, 3.546], [3.352, 2.443, 10.463], [0.214, 9.996, 5.731], [0.444, 0.838, 3.502], [2.805, 1.965, 7.56], [4.628, 6.716, 8.382], [6.446, 6.557, 1.282], [0.169, 5.44, 3.541], [1.039, 6.56, 1.116], [10.444, 6.901, 6.111], [10.678, 3.093, 2.538], [8.676, 5.474, 4.752], [8.713, 1.26, 6.527], [9.836, 6.107, 8.706], [10.416, 9.42, 8.252], [8.664, 2.487, 4.079], [3.825, 7.739, 0.249], [7.345, 5.728, 7.311], [10.181, 10.57, 1.292], [2.497, 0.361, 5.012], [7.029, 10.437, 5.464], [9.396, 8.6, 10.671], [1.199, 1.13, 10.488], [1.778, 7.107, 8.718], [1.917, 4.572, 8.281], [7.938, 8.426, 7.557], [5.194, 1.211, 6.405], [8.996, 0.705, 9.287], [8.696, 8.556, 4.868], [2.583, 7.181, 6.223], [0.882, 2.769, 5.254], [4.976, 3.723, 8.369], [2.426, 10.063, 2.368], [3.606, 2.844, 4.684], [6.481, 8.181, 9.921], [4.388, 9.228, 4.874], [6.463, 3.402, 6.152], [3.851, 7.449, 2.917], [9.126, 7.762, 2.336], [3.213, 4.963, 2.974], [8.121, 2.214, 1.17], [0.764, 4.228, 10.519], [5.127, 9.429, 7.783], [7.074, 10.547, 0.473], [6.448, 4.75, 10.088], [8.993, 5.271, 1.024], [1.173, 9.194, 10.725], [6.277, 8.772, 2.807], [5.719, 6.757, 5.143], [6.073, 4.708, 3.281], [0.647, 8.359, 3.414], [4.778, 0.235, 1.805], [3.997, 5.106, 0.137], [5.586, 2.963, 1.243], [9.676, 3.986, 6.631], [0.257, 1.951, 8.177], [2.845, 2.204, 2.327], [2.39, 9.887, 7.54]], "Sn": [[10.08, 3.83, 4.61], [9.576, 1.344, 2.482], [10.516, 10.501, 10.035], [4.563, 3.292, 2.984], [5.375, 6.524, 10.282], [4.281, 9.455, 2.931], [10.764, 4.79, 1.53], [4.286, 3.001, 6.605], [9.85, 7.099, 4.157], [4.025, 10.397, 6.401], [2.911, 0.762, 0.866], [0.011, 8.487, 1.428], [1.806, 2.741, 9.246], [7.071, 1.65, 5.263], [3.037, 6.282, 1.431]], "Zn": [[6.791, 5.066, 5.18], [9.075, 7.887, 8.954], [5.927, 6.781, 3.141]]}}, "structure_relaxed_by_dft": {"cubic_cell_side_angstrom": 10.777, "positions_angstrom": {"Ga": [[6.771, 4.208, 8.207], [1.972, 2.01, 3.959], [9.192, 5.757, 6.96], [6.526, 1.036, 1.871], [9.345, 2.465, 7.73], [4.979, 3.245, 10.204], [7.47, 9.515, 3.96], [0.706, 5.619, 9.25], [1.181, 10.022, 4.005], [3.073, 5.953, 7.615], [7.798, 1.73, 10.151]], "In": [[7.545, 8.492, 0.956], [8.918, 9.923, 6.582], [3.568, 6.241, 4.687], [6.093, 7.628, 7.059], [7.197, 4.45, 1.383], [1.138, 0.948, 6.591], [5.756, 10.289, 9.607], [2.838, 8.772, 9.448], [0.976, 8.311, 6.941]], "O": [[3.747, 10.455, 10.152], [6.027, 1.646, 9.667], [7.973, 0.168, 2.921], [8.173, 3.194, 8.908], [3.852, 4.919, 6.256], [5.972, 1.843, 3.561], [3.339, 2.442, 10.46], [0.211, 9.971, 5.717], [0.432, 0.827, 3.506], [2.805, 1.952, 7.558], [4.625, 6.721, 8.37], [6.447, 6.548, 1.278], [0.177, 5.424, 3.544], [1.038, 6.546, 1.099], [10.432, 6.889, 6.101], [10.682, 3.072, 2.529], [8.656, 5.461, 4.728], [8.708, 1.255, 6.515], [9.816, 6.101, 8.711], [10.412, 9.412, 8.233], [8.656, 2.483, 4.08], [3.831, 7.728, 0.247], [7.329, 5.741, 7.299], [10.166, 10.56, 1.289], [2.498, 0.355, 5.0], [7.009, 10.422, 5.47], [9.385, 8.596, 10.656], [1.195, 1.118, 10.472], [1.779, 7.097, 8.708], [1.907, 4.559, 8.263], [7.908, 8.439, 7.558], [5.193, 1.221, 6.394], [8.976, 0.689, 9.257], [8.673, 8.529, 4.869], [2.581, 7.186, 6.199], [0.876, 2.762, 5.266], [4.947, 3.747, 8.357], [2.409, 10.032, 2.356], [3.595, 2.84, 4.684], [6.479, 8.187, 9.912], [4.414, 9.226, 4.863], [6.475, 3.403, 6.172], [3.833, 7.433, 2.908], [9.115, 7.756, 2.332], [3.194, 4.941, 2.951], [8.127, 2.234, 1.176], [0.753, 4.197, 10.508], [5.115, 9.425, 7.769], [7.071, 10.567, 0.458], [6.45, 4.744, 10.077], [8.992, 5.261, 1.041], [1.185, 9.171, 10.709], [6.262, 8.764, 2.782], [5.7, 6.743, 5.128], [6.048, 4.696, 3.277], [0.649, 8.33, 3.409], [4.765, 0.234, 1.812], [3.998, 5.096, 0.12], [5.585, 2.929, 1.242], [9.667, 3.984, 6.634], [0.259, 1.94, 8.18], [2.838, 2.192, 2.321], [2.388, 9.877, 7.526]], "Sn": [[10.066, 3.826, 4.619], [9.561, 1.345, 2.482], [10.503, 10.478, 10.014], [4.55, 3.277, 2.98], [5.385, 6.52, 10.261], [4.267, 9.432, 2.92], [10.765, 4.773, 1.536], [4.273, 3.002, 6.602], [9.83, 7.082, 4.146], [4.023, 10.394, 6.386], [2.903, 0.753, 0.862], [0.016, 8.485, 1.426], [1.803, 2.736, 9.237], [7.066, 1.65, 5.268], [3.037, 6.266, 1.414]], "Zn": [[6.778, 5.058, 5.174], [9.043, 7.872, 8.946], [5.928, 6.771, 3.136]]}}, "run_times": ["melt and quench on the learned potential PET-MAD-S 1.6 (with VASP's single points, to correct its pressure), 6 runs (98 to 101 atoms): 2,887 to 4,149 s each on 16 vCPUs (AMD EPYC, Intel Xeon).", "r²SCAN+rVV10 relaxation in VASP, 6 runs (98 to 101 atoms): 929 to 2,675 s each on 16 vCPUs (AMD EPYC, Intel Xeon).", "r²SCAN response to a field in VASP, 4 runs (98 to 101 atoms): 1,844 to 4,150 s each on 16 vCPUs (AMD EPYC).", "r²SCAN+rVV10 force constants in VASP, 4 runs (98 to 101 atoms): 1,217 to 2,104 s each on 16 vCPUs (AMD EPYC).", "r²SCAN+rVV10 elastic constants in VASP, 6 runs (98 to 101 atoms): 1,994 to 4,162 s each on 16 vCPUs (AMD EPYC, Intel Xeon).", "HSE06 levels in VASP, 4 runs (98 to 101 atoms): 213 to 433 s each on 16 vCPUs (AMD EPYC, Intel Xeon).", "r²SCAN optical spectrum in VASP, 4 runs (98 to 101 atoms): 1,384 to 3,026 s each on 16 vCPUs (AMD EPYC, Intel Xeon)."]}